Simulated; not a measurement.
{"formula": "CrSbI6", "space_group": "C2", "property": "electric field gradients and quadrupole couplings", "method": {"name": "r²SCAN+U+rVV10 (U = 1 eV on Cr)", "program": "dft", "known_error": "In our tests on 74 crystals, none a known magnet or with a U, 83 quadrupole couplings lay typically 10% from the measured ones, but small ones can be far off, and in four salts with nearly degenerate d orbitals Fe's Mössbauer splittings were mostly 1.6 to 3 times too large."}, "notes": ["The gradients are for atoms at rest. Vzz is the tensor's principal value of largest size. A coupling is the size of eQVzz/h, for the isotope's tabulated quadrupole moment Q (Stone, IAEA, INDC(NDS)-0833, 2021). A site's number counts its element's sites in the structure's order.", "Spin–orbit coupling is left out, which can move the gradients at and beside Sb and I. In our tests it moved some heavy elements' by next to nothing, and Bi's in Bi₂Se₃ by over half.", "The gradients are those of the magnetic state, whose order, uneven filling of the orbitals or slight distortion can give a site a gradient or an asymmetry that the structure's symmetry forbids. Where it makes a site's atoms differ, the largest is given. An NQR line leaves out the hyperfine field of that order, which would split it.", "The remaining notes are on the crystal's structure and ground state.", "In our tests on five chlorides and bromides, the gap in r²SCAN with a U was up to 1.5 eV too narrow.", "r²SCAN+U+rVV10 can choose the wrong magnetic order, or give one to a crystal that really has none."], "values": {"sites": {"Cr": {"Vzz_1e21_V_per_m2": -0.35, "asymmetry": 0.16, "isotope": "53Cr", "quadrupole_coupling_size_MHz": 1.27, "highest_NQR_line_MHz": 0.637}, "Sb": {"Vzz_1e21_V_per_m2": 0.54, "asymmetry": 0.74, "isotope": "121Sb", "quadrupole_coupling_size_MHz": 7.06, "highest_NQR_line_MHz": 1.95}, "I1": {"Vzz_1e21_V_per_m2": -42.2, "asymmetry": 0.18, "Vzz_axis": "at 90° to its shortest bond (to Cr)", "isotope": "127I", "quadrupole_coupling_size_MHz": 703, "highest_NQR_line_MHz": 209}, "I2": {"Vzz_1e21_V_per_m2": -44.1, "asymmetry": 0.22, "Vzz_axis": "at 90° to its shortest bond (to Cr)", "isotope": "127I", "quadrupole_coupling_size_MHz": 734, "highest_NQR_line_MHz": 218}, "I3": {"Vzz_1e21_V_per_m2": -43.3, "asymmetry": 0.19, "Vzz_axis": "at 90° to its shortest bond (to Cr)", "isotope": "127I", "quadrupole_coupling_size_MHz": 721, "highest_NQR_line_MHz": 215}}}, "structure": {"cell": {"a": 7.218, "b": 12.526, "c": 7.165, "beta": 109.21}, "sites": [["Cr", "2a", 0, 0, 0], ["Sb", "2a", 0, 0.6668, 0], ["I", "4c", 0.2331, 0.8476, 0.2478], ["I", "4c", 0.2302, -0.0014, 0.7605], ["I", "4c", 0.2312, 0.1537, 0.2445]], "relaxed_in": "r²SCAN+U+rVV10 (U = 1 eV on Cr)", "starting_structure": "a calculated one from the Open Quantum Materials Database"}, "ground_state": {"method": "r²SCAN+U+rVV10", "program": "dft", "energy_above_hull_meV_per_atom": 19, "magnetic_order": "ferromagnetic"}, "notes_on_the_results": {"notes": ["By Löwdin's projections, I1's p orbital along the axis of Vzz holds 1.94 electrons, and the two across it 1.65 each on average; I2's p orbital along the axis of Vzz holds 1.94 electrons, and the two across it 1.64 each on average; I3's p orbital along the axis of Vzz holds 1.94 electrons, and the two across it 1.65 each on average. These counts move charge from anions to cations, so they compare only between sites with like neighbours, and to about 0.03 electron. In our tests such counts followed large changes of a gradient, but not always those of about 10%."]}, "run_times": {"this_property": ["r²SCAN+U+rVV10 single point with electric field gradients (8 atoms, 160 k-points, spin-polarised): 34 s on 16 vCPUs (AMD EPYC).", "r²SCAN+U+rVV10 single point (8 atoms, 160 k-points, spin-polarised): 82 s on 16 vCPUs (Intel Xeon).", "Together these used 31 vCPU-minutes."]}}